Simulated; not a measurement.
{"defect": "interstitial O", "place": "8.7 Å from the electrode's outer plane at interface 1, in the amorphous Ta₂O₅", "stack": "amorphous Ta₂O₅ between TiN(001) electrodes with 5.2 more O per nm²", "series": ["Interstitial O, in a stack of amorphous Ta₂O₅ between TiN(001) electrodes with 5.2 more O per nm², by its depth", "Interstitials in the middle of the oxide, in a stack of amorphous Ta₂O₅ between TiN(001) electrodes with 5.2 more O per nm², by the element", "Interstitial O in the middle of the oxide, for amorphous Ta₂O₅ between electrodes, by the electrode"], "model": "The clean cell has 282 atoms and an area of 116 Å², with sides of 10.8 and 10.8 Å. It repeats the electrode and the oxide with no vacuum, so it's a shorted capacitor with two interfaces, whose outer planes of metal are 21.3 Å apart. The electrode is 5 atomic planes of rock-salt TiN(001). It has r²SCAN's lattice. The oxide has 6 O atoms beyond its formula for each interface. So thin a glass lies partly in layers along the electrodes. The learned potential PET-MAD melted the oxide and cooled it over 19 ps to its bulk's density, with springs that kept the electrode whole and the layers from mixing. r²SCAN took the lowest of 3 such stacks, tried 28 local disturbances on it (none of the last round lowered it by over 0.06 eV), and relaxed its atoms and period. It is one model, and a real interface has many structures. A barrier comes from a straight line through the oxide's inner potentials, extended towards the metal, though in a glass they can bend. ", "method": "Plane-wave PAW DFT, with waves that fade out about a cutoff of 510 eV and end at 561, a shifted 2×2×1 k-mesh and 0.2 eV of Gaussian smearing, extrapolated to none. The meta-GGA r²SCAN and the screened hybrid HSE06 each relaxed all the atoms, and the meta-GGA LAK is a single point on r²SCAN's structures. Each functional's last run had a search for lower electronic states, and a free spin unless a note says otherwise. A hybrid gives the oxide the widest gap of these, and is the least suited to the metal. The learned potential PET-MAD relaxed 26 starts at this site. r²SCAN relaxed 3 of the resulting forms, and then the lowest with its ions moved as for a higher and a lower charge. HSE06 began from r²SCAN's lowest, from any near rival of another charge, and with those moves if a level lay near the Fermi level. Before r²SCAN's lowest form was chosen, another learned potential relaxed 64 distortions of the best so far, and r²SCAN relaxed 1 of the new forms that it gave. The lattice is the clean stack's. Every formation energy includes r²SCAN's step to a 4×4×1 mesh, which is −0.11 eV. The oxide's band edges are its bulk's in the same functional, lined up by the potential at its inner atoms. A glass's lie in the tails of its bands. The cell is neutral, so any charge on the defect comes from the electrodes, whose Fermi level sets it. Every value is for this cell's 8.6 × 10¹³ defects per cm², with no correction to a lone defect. Inside the oxide that density favours smaller charges, lowers a positive defect's levels and raises a negative one's. No value has vibrations or temperature.", "known_errors": "Against 10 measured barriers for electrons, in stacks with stoichiometric interfaces, HSE06 was 1.34 eV off on average (42% of their size), mostly too low. That failed our check, as it did no better between like cases than predicting no change. Against 8 measured barriers for electrons, in stacks with oxidised interfaces, HSE06 was 0.80 eV off on average (25% of their size), mostly too low. That failed our check, as it did no better between like cases than predicting no change. A defect's shift of the barrier had the measured sign in 9 of 9 cases in HSE06, as a median over sites, though 7 of those medians were under 0.1 eV. No formation energy or size of a shift was checked. Where this model's barriers differ from a real gate's, a defect inside the oxide can take another charge there, and its energy differs by about its charge times that. In r²SCAN, doubling the cell's area (at one k-point) lowered the formation energies of charged defects inside the oxide by 0.07 to 0.21 eV in HfO₂ (four cases, averaging 3.5% of their mean size) and by 0.4 to 0.5 eV in SiO₂ (three, 23%). It moved two in amorphous Al₂O₃ by −0.1 and +0.7 eV, the second of which had rebuilt the small cell's glass, and two at an interface by up to 0.06 eV. A harder search, from other random starts, agreed within 0.02 eV in 22 of 23 sampled cases, and lowered one O vacancy in a glass by 1.4 eV (23%). Both used only PET-MAD. Further starts from another learned potential lowered 5 of 50 cases by over 0.1 eV, by a median of 0.4 eV (19%) and up to 4.8, and the method says whether this case had those. No search annealed, so a lower form can still be missed, above all in a glass.", "notes": ["In HSE06 and r²SCAN the bonding also changed over 5 Å from the defect (Ti117–O250), which is particular to this model, and the bands' shifts include that dipole.", "By a continuum model that is good to about a factor of two, with a charge of −2 its periodic copies raise the formation energy by roughly 0.2 eV, against a lone defect's between the same electrodes.", "Only places within 3 to 4 Å of one void were tried, and in a glass a search from 1 Å away has ended half an eV apart.", "So the bands' shifts may include about that much of the stack's own rearrangement."], "conventions": "A formation energy exchanges atoms with O₂ molecules. Edges and peaks count from the Fermi level, and the near atoms' places from the defect, with z rising through the oxide from interface 1 to 2. The barrier runs from the Fermi level to the oxide's conduction edge, and HSE06's is for its own relaxed stack. The bands' shift fades towards a far electrode because the two are shorted. A peak is one in the density of Kohn–Sham states on the oxide's atoms near the defect, between −5 and +2.8 eV, and isn't a charge transition level. An orbital of both spins that lay wholly on those atoms would count as two states. The defect's charge state counts from the clean site, and is inferred from the count of electrons, the spin and the electrode's gain of Bader electrons, where those agree. Other charge states are given if they were found within 0.7 eV in r²SCAN, or 0.35 in HSE06. The electrode's gain is a tenth to four fifths of the charge, since the oxide's polarisation offsets part of it, and its outer layer can take part.", "formation_energy_eV": {"HSE06": -2.75, "LAK": -2.93, "r²SCAN": -2.85}, "inferred_charge_state": {"HSE06": "−2", "LAK": "−2", "r²SCAN": "−2"}, "electron_barrier_of_the_clean_interface_eV": {"HSE06": 1.32, "LAK": 1.17, "r²SCAN": 1.09}, "agreement_of_the_functionals": {"formation_energy": "the same sign in all, with a spread of 0.18 eV, or 6% of its mean size"}, "relaxed_structure": {"HSE06": {"bonds_angstrom": {"O283": {"Ta262": 2.05, "Ta231": 2.06, "Ta230": 2.23}}, "new_bonds_between_host_atoms_angstrom": {"Ta202–O239": 2.21}, "broken_bonds_angstrom": {"Ti117–O250": 3.03}, "largest_move_of_a_host_atom_angstrom": {"within 5 Å": 1.17, "beyond": 0.43}, "near_atoms_angstrom": {"O283": [0.0, 0.0, 0.0], "Ta262": [-1.37, -0.49, -1.45], "Ta231": [0.88, 1.81, 0.45], "Ta230": [1.74, -1.19, 0.74], "O191": [2.34, 0.64, 0.29], "O163": [-0.58, 0.98, -2.38], "O241": [-2.07, -1.83, -0.04], "O239": [-0.59, 2.65, -0.55], "O132": [0.5, -2.65, 0.66], "O142": [-0.28, -2.1, -1.8], "O173": [0.47, 1.97, 2.17], "O255": [1.63, -0.69, 2.6], "O258": [-2.97, 0.44, -1.12], "O220": [2.58, -1.84, -1.05], "Ta153": [-0.84, -3.54, -0.39], "O208": [-1.63, -1.85, 2.94], "O268": [1.43, -0.87, -3.52]}}, "r²SCAN": {"bonds_angstrom": {"O283": {"Ta262": 2.06, "Ta231": 2.07, "Ta230": 2.22}}, "new_bonds_between_host_atoms_angstrom": {"Ta202–O239": 2.21}, "broken_bonds_angstrom": {"Ti117–O250": 2.95, "O197–Ta231": 3.14}, "largest_move_of_a_host_atom_angstrom": {"within 5 Å": 1.16, "beyond": 0.39}}}, "other_minima_without_the_electronic_search": {"HSE06": [{"eV_higher": 0.48, "bonded_to": "two Ta"}], "r²SCAN": [{"eV_higher": 0.48, "bonded_to": "two Ta"}, {"eV_higher": 3.79, "bonded_to": "two Ta and one O"}]}, "electrons": {"HSE06": {"oxide_edges_nearest_the_defect_in_the_clean_stack_eV": {"valence": -3.26, "conduction": 1.52}, "those_edges_as_the_layer_of_defects_shifts_them_eV": {"valence": -2.84, "conduction": 1.94}, "peaks_that_it_adds_in_that_gap": "none found", "bader_electrons_gained_by_the_electrode": -0.51, "bader_charges": {"O283": -1.33, "Ta262": 3.14, "Ta231": 3.02, "Ta230": 3.09}, "their_changes_from_the_clean_stack": {"Ta262": 0.1, "Ta231": 0.06, "Ta230": 0.04}, "spin_on_the_near_atoms_muB": 0.0, "shift_of_the_oxide's_bands_eV_by_distance_from_that_interface": {"4 Å": 0.35, "7 Å": 0.4, "11 Å": 0.39, "14 Å": 0.32, "17 Å": 0.19}}, "LAK": {"oxide_edges_nearest_the_defect_in_the_clean_stack_eV": {"valence": -2.52, "conduction": 1.4}, "those_edges_as_the_layer_of_defects_shifts_them_eV": {"valence": -2.15, "conduction": 1.76}, "peaks_that_it_adds_in_that_gap": "none found", "bader_electrons_gained_by_the_electrode": -0.52, "bader_charges": {"O283": -1.33, "Ta262": 3.16, "Ta231": 3.03, "Ta230": 3.11}, "their_changes_from_the_clean_stack": {"Ta262": 0.1, "Ta231": 0.02, "Ta230": 0.05}, "spin_on_the_near_atoms_muB": 0.0, "shift_of_the_oxide's_bands_eV_by_distance_from_that_interface": {"4 Å": 0.39, "7 Å": 0.37, "11 Å": 0.33, "14 Å": 0.23, "17 Å": 0.14}}, "r²SCAN": {"oxide_edges_nearest_the_defect_in_the_clean_stack_eV": {"valence": -2.41, "conduction": 1.31}, "those_edges_as_the_layer_of_defects_shifts_them_eV": {"valence": -2.07, "conduction": 1.65}, "peaks_that_it_adds_in_that_gap": "none found", "bader_electrons_gained_by_the_electrode": -0.49, "bader_charges": {"O283": -1.3, "Ta262": 3.07, "Ta231": 2.95, "Ta230": 3.02}, "their_changes_from_the_clean_stack": {"Ta262": 0.09, "Ta231": 0.02, "Ta230": 0.04}, "spin_on_the_near_atoms_muB": 0.0, "shift_of_the_oxide's_bands_eV_by_distance_from_that_interface": {"4 Å": 0.38, "7 Å": 0.36, "11 Å": 0.31, "14 Å": 0.22, "17 Å": 0.14}}}, "run_times": ["search of the defect's forms with the learned potential PET-MAD (283 atoms): 552 s on 16 vCPUs (AMD EPYC).", "relaxation with r²SCAN, 2 runs (282 atoms): 140 to 1,174 s each on 16 vCPUs (AMD EPYC, Intel Xeon).", "single point with r²SCAN, 5 runs (282 to 283 atoms): 389 to 1,289 s each on 32 vCPUs (AMD EPYC, AMD EPYC 9755, Intel Xeon).", "relaxation with r²SCAN, 6 runs (283 atoms): 578 to 1,133 s each on 32 vCPUs (AMD EPYC, Intel Xeon).", "relaxations with a learned potential, and not DFT (283 atoms): 15 s on one shared H100.", "single point with HSE06, 2 runs (282 atoms): 228 to 238 s each on one H200.", "relaxation with HSE06 (282 atoms): 58 s on one H200.", "relaxation with HSE06, 2 runs (282 to 283 atoms): 71 to 84 s each on one H100.", "relaxation with HSE06 (283 atoms): 3,477 s on 60 vCPUs (Intel Xeon).", "run in the DFT code that needed a larger machine (283 atoms): 4,823 s on 60 vCPUs (Intel Xeon).", "single point with HSE06 (283 atoms): 255 s on one H100.", "single point with LAK, 3 runs (282 to 283 atoms): 669 to 1,613 s each on 32 vCPUs (AMD EPYC, Intel Xeon)."]}